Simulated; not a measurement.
{"formula": "TaW4Ge2Si8", "space_group": "I4/mmm", "property": "orbital make-up of the electronic states", "method": {"name": "r²SCAN, with Löwdin's projections of the states", "program": "our DFT code", "known_error": "In our tests on 61 crystals, our DFT code and VASP agreed within 0.05 eV on a centre and 1 point on a share nine times in ten, but another choice of orbitals often changes a share by 10 to 60% of itself, and typically moves a centre by 0.1 eV, or by 0.3 for an early metal's d and 0.7 for a metal's p."}, "notes": ["Our DFT code projects the states on free atoms' orbitals, made orthogonal by Löwdin's method, and our own script averages over energy, so counts and shares are approximate.", "A shell's centre is the mean energy of the middle 80% of its filled states, over all its element's atoms, and its marks are the means around their 10% and 90% points. Its count includes its share of the bonds, so a formally empty shell has one too.", "Energies are from the Fermi level, and states are counted down to −17 eV. A shell may have gaps between its marks, so its centre is a mean and needn't be a level. Weight in a distant band can pull a mark far out, and the centre too.", "Densities of states are of both spins, and are converged to about 5%, except beside narrow peaks and in dips. Those at the Fermi level are averaged over about 0.1 eV, so beside a steep edge they take in its tail.", "The rest of the states lies in shells that aren't named, such as most elements' outer s, or in no orbital, as between the atoms. Most metals' empty p shells aren't projected on, so their neighbours' counts and shares take in part of that weight.", "These states are calculated without spin–orbit coupling, which would split Ta 5d and W 5d."], "structure": {"cell": {"a": 3.239, "c": 39.79}, "sites": [["Ta", "2a", 0, 0, 0], ["W", "4e", 0, 0, 0.2011], ["W", "4e", 0, 0, 0.3965], ["Ge", "4e", 0, 0, 0.4644], ["Si", "4e", 0, 0, 0.0707], ["Si", "4e", 0, 0, 0.1355], ["Si", "4e", 0, 0, 0.2666], ["Si", "4e", 0, 0, 0.3313]], "relaxed_in": "r²SCAN", "starting_structure": "a calculated one, made by putting other elements into a structure from the Materials Project or the Crystallography Open Database and relaxing it with the learned potential PET-OMat"}, "values": {"filled_shells": {"Ta 5d": {"electrons_per_atom": 4.4, "centre_eV": -2.8, "lower_mark_eV": -8.0, "upper_mark_eV": -0.8}, "W 5d": {"electrons_per_atom": 5.4, "centre_eV": -3.26, "lower_mark_eV": -7.8, "upper_mark_eV": -1.1}, "Ge 4s": {"electrons_per_atom": 1.3, "centre_eV": -9.1, "lower_mark_eV": -12.7, "upper_mark_eV": -3.6}, "Ge 4p": {"electrons_per_atom": 2.7, "centre_eV": -4.37, "lower_mark_eV": -9.9, "upper_mark_eV": -1.5}, "Si 3p": {"electrons_per_atom": 2.7, "centre_eV": -4.98, "lower_mark_eV": -10.3, "upper_mark_eV": -2.0}}, "states_at_the_fermi_level_per_eV_per_atom": 0.15, "mean_states_per_eV_per_atom_in_ranges_from_the_fermi_level": {"−1.5 to 0 eV": 0.27, "−0.3 to 0 eV": 0.17, "0 to 0.3 eV": 0.13, "0 to 1.5 eV": 0.2}, "shares_at_the_fermi_level_percent": {"W 5d": 46, "Ta 5d": 27, "Si 3p": 13, "Ge 4p": 9, "the rest": 4}, "states_at_the_fermi_level_per_eV_per_atom_of_its_element": {"Ta 5d": 0.59, "W 5d": 0.25, "Ge 4s": 0.004, "Ge 4p": 0.1, "Si 3p": 0.037}}, "ground_state": {"method": "r²SCAN", "program": "our DFT code", "energy_above_hull_meV_per_atom": 55, "magnetic_order": "none"}, "notes_on_the_results": {"notes": ["Within 1.5 eV of the Fermi level the density of states, per eV and atom and averaged over about 0.1 eV, is highest (0.46) at the lower end of that range. Within 1.5 eV of the Fermi level it is lowest (0.13) at +0.20 eV."]}, "run_times": {"this_property": ["Our DFT code, r²SCAN single point with density of states (15 atoms, 11×11×11 k-mesh, 20×20×20 k-mesh for the density of states): 61 s on 16 vCPUs (AMD EPYC)."]}}